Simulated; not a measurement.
{"formula": "Ti2Ga3", "space_group": "P4/m", "property": "orbital make-up of the electronic states", "method": {"name": "r²SCAN, with Löwdin's projections of the states", "program": "our DFT code", "known_error": "In our tests on 61 crystals, our DFT code and VASP agreed within 0.05 eV on a centre and 1 point on a share nine times in ten, but another choice of orbitals often changes a share by 10 to 60% of itself, and typically moves a centre by 0.1 eV, or by 0.3 for an early metal's d and 0.7 for a metal's p."}, "notes": ["Our DFT code projects the states on free atoms' orbitals, made orthogonal by Löwdin's method, and our own script averages over energy, so counts and shares are approximate.", "A shell's centre is the mean energy of the middle 80% of its filled states, over all its element's atoms, and its marks are the means around their 10% and 90% points. Its count includes its share of the bonds, so a formally empty shell has one too.", "Energies are from the Fermi level, and states are counted down to −17 eV. A shell may have gaps between its marks, so its centre is a mean and needn't be a level. Weight in a distant band can pull a mark far out, and the centre too.", "Densities of states are of both spins, and are converged to about 5%, except beside narrow peaks and in dips. Those at the Fermi level are averaged over about 0.1 eV, so beside a steep edge they take in its tail.", "The rest of the states lies in shells that aren't named, such as most elements' outer s, or in no orbital, as between the atoms. Most metals' empty p shells aren't projected on, so their neighbours' counts and shares take in part of that weight."], "caution": "The crystal's structure or ground state is in some doubt; see the notes after the results.", "values": {"filled_shells": {"Ti 3d": {"electrons_per_atom": 3.0, "centre_eV": -1.57, "lower_mark_eV": -4.8, "upper_mark_eV": -0.3}, "Ga 4s": {"electrons_per_atom": 1.1, "centre_eV": -6.77, "lower_mark_eV": -10.0, "upper_mark_eV": -2.7}, "Ga 4p": {"electrons_per_atom": 2.3, "centre_eV": -3.57, "lower_mark_eV": -8.3, "upper_mark_eV": -1.0}}, "states_at_the_fermi_level_per_eV_per_atom": 0.52, "mean_states_per_eV_per_atom_in_ranges_from_the_fermi_level": {"−1.5 to 0 eV": 0.62, "−0.3 to 0 eV": 0.52, "0 to 0.3 eV": 0.42, "0 to 1.5 eV": 0.57}, "shares_at_the_fermi_level_percent": {"Ti 3d": 76, "Ga 4p": 17, "Ga 4s": 3, "the rest": 4}, "states_at_the_fermi_level_per_eV_per_atom_of_its_element": {"Ti 3d": 0.98, "Ga 4s": 0.025, "Ga 4p": 0.15}}, "structure": {"cell": {"a": 6.238, "c": 3.978}, "sites": [["Ti", "4j", 0.1962, 0.3728, 0], ["Ga", "1a", 0, 0, 0], ["Ga", "1d", 0.5, 0.5, 0.5], ["Ga", "4k", 0.1041, 0.6826, 0.5]], "relaxed_in": "r²SCAN", "starting_structure": "a measured one from the Crystallography Open Database"}, "ground_state": {"method": "r²SCAN", "program": "our DFT code", "energy_above_hull_meV_per_atom": 0, "magnetic_order": "none"}, "notes_on_the_results": {"notes": ["Within 1.5 eV of the Fermi level the density of states, per eV and atom and averaged over about 0.1 eV, is highest (1.11) at the upper end of that range. Within 1.5 eV of the Fermi level it is lowest (0.36) at +0.30 eV.", "The remaining notes are on the crystal's structure and ground state.", "Learned potentials relaxed some other structures of this formula and put them higher, and DFT didn't calculate them, so one may still be lower."]}, "run_times": {"this_property": ["Our DFT code, r²SCAN single point with density of states (10 atoms, 324 k-points, 2,057-point k-mesh for the density of states): 11 s on 16 vCPUs (AMD EPYC)."]}}